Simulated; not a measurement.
{"formula": "CaPtCl6", "space_group": "C2/c", "property": "refractive index and optical absorption", "method": {"name": "r²SCAN+rVV10 by independent particles, moved to HSE06's gap, without excitons, local fields, phonons or spin–orbit coupling", "program": "dft", "known_error": "In our tests on 54 crystals with direct gaps over 1.2 eV, it missed the refractive index measured below the gap by 3% on average, while Abbe numbers were about a quarter too high, and absorption near the edge was often only half the measured."}, "notes": ["If p, d or f levels of Pt form a band edge, spin–orbit coupling mixes them, which can brighten a weak or forbidden transition, though not one that parity forbids.", "If this gap lies between the filled and the empty d levels of Pt, excitations within that shell can absorb light far below it.", "The onsets share the error of HSE06's gap. We have no test on such crystals, and in our tests on nine compounds of Pd, Pt or Ir without moments, none an oxide, fluoride or chloride, HSE06 missed the measured gap by 0.3 eV on average, either way.", "Coordinates of k are in the reciprocal axes of the conventional cell.", "The remaining notes are on the crystal's structure and ground state.", "In our tests on compounds of Rh, Ir, Pd, Pt or Au with oxygen or a halogen, the gap in r²SCAN+rVV10 was typically 30 to 50% narrower than HSE06's, which may itself be too wide."], "structure": {"cell": {"a": 10.211, "b": 7.514, "c": 9.985, "beta": 89.82}, "sites": [["Ca", "4e", 0, 0.0186, 0.25], ["Pt", "4c", 0.25, 0.25, 0], ["Cl", "8f", 0.0566, 0.3331, 0.1057], ["Cl", "8f", 0.1565, 0.2927, 0.7909], ["Cl", "8f", 0.1701, 0.0406, 0.4988]], "relaxed_in": "r²SCAN+rVV10", "starting_structure": "a calculated one from the Alexandria database"}, "values": {"refractive_index_at_long_wavelengths": 2.08, "electronic_permittivity": 4.32, "refractive_index_at_589_nm": 2.18, "refractive_index_at_589_nm_by_polarisation": {"along b": 2.15, "at 38° from c": 2.17, "at 38° from a": 2.23}, "birefringence_at_long_wavelengths": 0.064, "birefringence_at_589_nm": 0.085, "abbe_number": 13, "onset_of_direct_absorption_at_1_per_μm_eV": 3.42, "onset_above_band_gap_eV": 0.13, "onset_of_direct_absorption_at_10_per_μm_eV": 3.59, "direct_absorption_at_589_nm_per_μm": 0, "efficiency_of_an_ideal_solar_cell_0.5_μm_thick_by_direct_absorption_percent": 1.7}, "ground_state": {"method": "r²SCAN+rVV10", "program": "dft", "energy_above_hull_meV_per_atom": 0, "magnetic_order": "none"}, "notes_on_the_results": {"notes": ["Every transition is moved up by 1.08 eV, which makes the least direct gap 3.28 eV, as in HSE06. That is also its band gap.", "The transition across r²SCAN+rVV10's least direct gap, at the zone-boundary point k = (1, 0, 0), is forbidden or nearly so: its Kane energy 2|p|²/m is under 0.01 eV. The first transition at that point whose mean Kane energy is 1 eV or more lies 1.48 eV higher.", "The polarisations' onsets lie close together: their spread, from where one reaches 1 per μm to where all do, is 0.04 eV.", "Up to 10 eV, the mean ε₂, smoothed by 0.1 eV, has peaks of 4.6 at 4.2 eV, 5.4 at 6.7 eV and 2.9 at 8.6 eV."]}, "run_times": {"this_property": ["HSE06 single point with band energies (16 atoms, 30 k-points, bands at 5 k-points): 22 s on 16 vCPUs (Intel Xeon).", "r²SCAN+rVV10 single point with independent-particle optics (16 atoms, 48 k-points, 161 bands, k·p interpolation between the k-points): 83 s on 4 vCPUs (Intel Xeon).", "r²SCAN+rVV10 single point with independent-particle optics (16 atoms, 48 k-points, 1 k-point for the optics, 48 empty bands): 37 s on 4 vCPUs (Intel Xeon).", "Together these used 14 vCPU-minutes."]}}